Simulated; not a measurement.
{"film": "amorphous In–Ga–Zn oxide (In:Ga:Zn = 2:3:1)", "defect": "an oxygen vacancy", "method": "Plane-wave PAW DFT in VASP 6.6.1, with the potentials In_d, Ga_d_GW, Zn, O and H, at 450 eV, in a periodic amorphous cell of about 72 metal atoms, made self-consistent at the one k-point (¼, ¼, ¼). Each run begins with a rough one in PBEsol, which in a charged cell gives a BRMIX warning, as it starts from neutral atoms. Every run is a single point at a structure that r²SCAN relaxed in our DFT code, in a cell that a learned potential had quenched. A defect's structure is a minimum from a search about one site. It needn't be the lowest there, nor its charge the stable one. The cell has one defect for about 100 O, and a uniform background cancels any charge. Its O are matched to the perfect film's by the least movement, which also names any vacant site, and a distance from the defect is from the nearest of that site and its H. The O K edge is the absorption of X-rays by one O's 1s electron, in the dipole approximation, as the mean of three polarisations. The cell is made self-consistent, without spin, with a whole 1s electron or half of one taken from that O and from the cell, in the meta-GGA r²SCAN or LAK. With that density held, the empty levels are found at four special k-points. A line's energy is its level, plus the cost in total energy of the whole hole in the same functional, plus one constant for each method, which puts crystalline ZnO's highest peak at 537.6 eV, the median of seven published spectra, which span 1.1 eV. Lines are Gaussians, 1 eV wide at half height, and there are no vibrations or excitations of a second electron. Everything is for 528 to 548 eV. The edge is where the cross-section first reaches 0.25 Mb, the mean energy is weighted by it, and a peak is a maximum that stands out by 3% of the highest. An initial-state shift is the depth of r²SCAN's 1s level with no hole, less the mean in the perfect cell. For that, the levels of the half of the atoms that lie furthest from the defect are aligned with the perfect cell's. The O is the hydroxyl's, or at a vacancy the one within 4 Å whose level the vacancy changes most, up or down. It's compared with the O at the same site of the perfect film. A film's spectrum would be the mean over all its O. The initial-state shifts aren't corrected for the charged defect's periodic images or background. In, Ga and Zn count as bonded to O within 2.65, 2.35 and 2.5 Å, and to H within 2.45, 2.2 and 2.25, and H to O within 1.3.", "film's_making": "The film is modelled by 8 cubic, periodic and stoichiometric cells of 174 atoms, with no surface and no hydrogen of their own. A learned potential cooled each from a melt, at 10 K/ps from 1,900 to 700 K, at no pressure. r²SCAN relaxed the cells to zero pressure, though a cube keeps a shear stress of about 1 GPa, and aged them: it put a vacancy (neutral, and +2) or a proton at each O, or a hydride beside each metal atom, relaxed, undid that and relaxed again, and kept any form that was over 0.04 eV lower with no O–O or metal–metal bond. A wider search can still find lower ones. A sputtered or ALD film isn't made so, and its structure may differ.", "known_errors": "At three sites in r²SCAN with a whole hole, a 3×3×3 mesh in place of the four k-points changed the cross-section by 1% on average, and moved the edge and peaks by at most 0.1 eV, though a faint peak can come or go. No larger cell was tried, and no second code has repeated a spectrum.", "lab_check": "Six measured peaks of crystalline β-Ga₂O₃, In₂O₃ and Mg(OH)₂ were compared with our nearest ones. On the scale that we had fixed beforehand, from the highest peaks of ZnO and MgO, r²SCAN's with a whole hole were 1.0 eV off on average, or 30% of the peaks' spacing, which misses our bar of 15%. That matched different peaks of MgO, so after seeing the spectra we set the scale here on ZnO alone. On it the miss is 0.5 eV (15%) with a whole hole in either functional, which is no fresh test. Half a hole does as well on the oxides, but gives no separate first peak in the hydroxide. The heights weren't checked, and we found no measured spectrum of a film like these or of a defect.", "series": "O K edges: oxygen vacancies in amorphous In–Ga–Zn oxide (In:Ga:Zn = 2:3:1)", "cell": {"name": "cell 3, site 137, from a later search", "atoms_with_no_defect": "In24 Ga36 Zn12 O102", "side_Å": 12.95, "film's_density_g/cm³": 5.81}, "charge": "+2", "metals_about_the_vacant_site_in_the_perfect_film": "In2Ga2", "atoms_within_4_Å_of_the_defect_or_described_below,_by_their_numbers_in_this_cell,_xyz_in_Å": "the vacant site: 0.00 0.00 0.00; O 104: -0.53 0.09 1.75; Ga 36: 0.89 1.26 1.57; In 14: 0.33 1.63 -1.72; In 21: -2.20 0.96 0.80; O 170: 0.74 2.52 0.17; O 122: 2.46 0.52 1.08; O 162: -0.81 -2.65 -0.72; O 152: -1.89 1.90 -1.20; Ga 33: 0.29 -2.85 0.71; O 93: 0.15 -0.06 -2.97; O 161: -3.11 -0.85 0.44; Ga 48: -2.50 -1.96 -0.87; O 114: 2.08 -2.47 0.73; O 137: 1.64 -2.19 -1.95; O 132: 2.57 0.91 -1.96; Ga 27: 1.96 -0.67 -2.84; O 79: -0.43 -2.55 2.38; O 106: -2.64 -0.64 -2.30; Ga 26: -0.67 -0.98 3.39; O 123: -1.47 2.65 1.95; In 2: 3.12 -1.16 2.15; O 109: 1.11 2.08 3.22; O 171: 1.39 -0.81 3.66", "O": "atom 170", "is": "the most changed O within 4 Å", "neighbours_(and_how_many_O_each_metal_has)": "Ga at 1.89 Å (4 O), Zn at 2.02 Å (4 O), Zn at 2.04 Å (4 O), In at 2.13 Å (5 O)", "from_the_defect_Å": 2.64, "in_the_perfect_film": "Ga at 1.91 Å (5 O), Zn at 1.95 Å (4 O), Zn at 1.98 Å (4 O), In at 2.20 Å (6 O)", "moved_from_there_Å": 0.12, "initial-state_shift_in_r²SCAN_eV": 1.23, "of_which_the_change_from_the_perfect_film_eV": 0.61, "absorption_in_the_perfect_film": {"cross-section_in_Mb_at_every_0.5_eV_from_528_eV": {"r²SCAN, whole hole": "0.00 0.00 0.00 0.00 0.00 0.00 0.00 0.01 0.05 0.16 0.34 0.58 0.86 1.00 1.11 1.21 1.15 1.10 1.04 0.90 0.83 0.77 0.63 0.57 0.57 0.55 0.49 0.45 0.41 0.36 0.33 0.33 0.32 0.31 0.31 0.32 0.32 0.32 0.31 0.30 0.32", "r²SCAN, half a hole": "0.00 0.00 0.00 0.00 0.00 0.00 0.01 0.04 0.11 0.21 0.32 0.45 0.63 0.82 1.06 1.22 1.21 1.20 1.16 1.16 1.19 1.06 0.86 0.78 0.75 0.71 0.68 0.63 0.54 0.48 0.45 0.41 0.37 0.37 0.39 0.39 0.39 0.36 0.34 0.36 0.37", "LAK, whole hole": "0.00 0.00 0.00 0.00 0.00 0.00 0.00 0.02 0.06 0.17 0.36 0.60 0.86 1.00 1.12 1.20 1.12 1.08 0.99 0.83 0.77 0.70 0.59 0.54 0.54 0.52 0.48 0.44 0.40 0.35 0.33 0.33 0.31 0.30 0.29 0.31 0.32 0.32 0.30 0.29 0.31"}, "peaks_in_eV_(and_Mb)": {"r²SCAN, whole hole": "535.5 (1.21)", "r²SCAN, half a hole": "535.6 (1.23), 537.9 (1.19)", "LAK, whole hole": "535.4 (1.20)"}, "edge_eV": {"r²SCAN, whole hole": 532.77, "r²SCAN, half a hole": 532.67, "LAK, whole hole": 532.72}, "mean_energy_eV": {"r²SCAN, whole hole": 538.59, "r²SCAN, half a hole": 538.96, "LAK, whole hole": 538.55}}, "absorption_with_the_defect": {"cross-section_in_Mb_at_every_0.5_eV_from_528_eV": {"r²SCAN, whole hole": "0.00 0.00 0.00 0.00 0.00 0.00 0.03 0.15 0.23 0.26 0.42 0.62 0.84 0.99 1.00 1.17 1.31 1.13 0.88 0.74 0.66 0.66 0.63 0.60 0.57 0.51 0.46 0.43 0.38 0.35 0.32 0.35 0.38 0.37 0.35 0.33 0.28 0.27 0.32 0.35 0.35", "r²SCAN, half a hole": "0.00 0.00 0.00 0.00 0.00 0.01 0.05 0.17 0.28 0.38 0.41 0.48 0.66 0.83 0.95 1.20 1.43 1.34 1.14 1.00 0.94 0.87 0.84 0.84 0.74 0.64 0.60 0.56 0.49 0.42 0.43 0.46 0.45 0.43 0.42 0.36 0.33 0.36 0.39 0.38 0.36", "LAK, whole hole": "0.00 0.00 0.00 0.00 0.00 0.01 0.06 0.20 0.21 0.26 0.44 0.64 0.84 0.93 0.96 1.18 1.29 1.08 0.85 0.70 0.61 0.62 0.60 0.57 0.55 0.50 0.44 0.40 0.36 0.34 0.32 0.35 0.37 0.36 0.35 0.32 0.28 0.27 0.32 0.34 0.34"}, "peaks_in_eV_(and_Mb)": {"r²SCAN, whole hole": "535.9 (1.31), 544.0 (0.38)", "r²SCAN, half a hole": "536.1 (1.44), 543.6 (0.46)", "LAK, whole hole": "535.9 (1.29), 544.0 (0.37)"}, "edge_eV": {"r²SCAN, whole hole": 532.45, "r²SCAN, half a hole": 531.85, "LAK, whole hole": 532.47}, "mean_energy_eV": {"r²SCAN, whole hole": 538.47, "r²SCAN, half a hole": 538.77, "LAK, whole hole": 538.43}}, "change_from_the_perfect_film_eV": {"edge": {"r²SCAN, whole hole": -0.32, "r²SCAN, half a hole": -0.82, "LAK, whole hole": -0.26}, "mean energy": {"r²SCAN, whole hole": -0.12, "r²SCAN, half a hole": -0.19, "LAK, whole hole": -0.11}}, "run_times": ["r²SCAN ground state, with core levels and field gradients, in VASP, 2 runs (173 to 174 atoms): 784 to 1,650 s each on 16 vCPUs (AMD EPYC).", "r²SCAN single point with a core hole, and its absorption at that density, in VASP, 2 runs (173 to 174 atoms): 1,590 to 2,140 s each on 16 vCPUs (AMD EPYC).", "r²SCAN single point with half a core hole, and its absorption at that density, in VASP, 2 runs (173 to 174 atoms): 2,068 to 3,058 s each on 16 vCPUs (AMD EPYC, Intel Xeon).", "LAK single point with a core hole, and its absorption at that density, in VASP, 2 runs (173 to 174 atoms): 1,600 to 2,179 s each on 16 vCPUs (AMD EPYC).", "LAK ground state, with core levels and field gradients, in VASP, 2 runs (173 to 174 atoms): 747 to 1,603 s each on 16 vCPUs (AMD EPYC)."]}